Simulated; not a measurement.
{"formula": "AgCdCl3", "space_group": "C2/m", "property": "effective masses", "method": {"name": "r²SCAN+rVV10 without spin–orbit coupling or phonons, as the bare bands' conductivity masses, averaged over each edge's carriers at 300 K", "program": "The DFT code and BoltzTraP2 26.3.1", "known_error": "We have no test on bands as narrow as its holes', whose masses depend strongly on the functional, and whose real carriers often hop as small polarons, while in our tests the electrons' masses of 12 semiconductors were 8% off HSE06's."}, "notes": ["A carrier's mass is the harmonic mean over directions.", "The distance to the next band is the least at one k-point, among the states within 0.1 eV of the edge.", "Values are capped at 50 mₑ. A heavier mass is only rough, and the interpolation's noise can make it far too light.", "Coordinates of k are in the reciprocal axes of the conventional cell.", "The remaining notes are on the crystal's structure and ground state.", "r²SCAN+rVV10 puts Cu's and Ag's filled d levels too high, so such a compound's gap is typically 1 to 2 eV too narrow, and can close."], "caution": "The crystal's structure or ground state is in some doubt; see the notes after the results.", "structure": {"cell": {"a": 16.292, "b": 3.929, "c": 7.51, "beta": 95.57}, "sites": [["Ag", "4i", 0.0675, 0, 0.3861], ["Cd", "4i", 0.3332, 0, 0.1599], ["Cl", "4i", 0.1682, 0, 0.0835], ["Cl", "4i", 0.1871, 0, 0.6184], ["Cl", "4i", 0.4892, 0, 0.2358]], "relaxed_in": "r²SCAN+rVV10", "starting_structure": "a calculated one from the Alexandria database"}, "values": {"electron_mass_mₑ": 0.34, "electron_masses_by_direction_mₑ": {"at 16° from [101]": 0.31, "along b": 0.32, "at 25° from [10−1]": 0.42}, "electron_density_of_states_mass_mₑ": 0.34, "effective_density_of_conduction_states_at_300_K_per_cm3": 5e+18, "conduction_bottom_at": "Γ", "distance_to_the_next_conduction_band_eV": 1.73, "hole_mass_mₑ": 7.9, "hole_masses_by_direction_mₑ": {"along b": 3.8, "at 7° from the normal to the ab plane": 9.7, "at 7° from a": "over 50"}, "hole_density_of_states_mass_mₑ": 14, "effective_density_of_valence_states_at_300_K_per_cm3": 1.3e+21, "valence_top_at": "zone-boundary point k = (0, 0, 0.5)", "distance_to_the_next_valence_band_eV": 0.0}, "ground_state": {"method": "r²SCAN+rVV10", "program": "dft", "energy_above_hull_meV_per_atom": 28, "magnetic_order": "none"}, "notes_on_the_results": {"notes": ["The valence band comes within 0.02 eV of its top at Γ too.", "Holes, whose edge lies at the zone-boundary point k = (0, 0, 0.5): 3.83 mₑ along b, 9.71 at 7° from the normal to the ab plane and 59 at 7° from a, with a harmonic mean of 7.88. Their band comes within 0.02 eV of that edge at Γ, where the gap counts as direct. Their density-of-states mass, with all bands and valleys, is 13.8 mₑ. At the edge's own wavevector, the next band lies 0.05 eV lower. Among the states within 0.1 eV of the edge, that vertical distance falls to zero.", "The remaining notes are on the crystal's structure and ground state.", "The crystal's strongest bonds, judged by their lengths, formed layers before its relaxation, and now form a three-dimensional network."]}, "run_times": {"this_property": ["r²SCAN+rVV10 single point with band energies, 6 runs (10 atoms, 36 k-points): from 4 s (bands at 58 k-points) to 20 s (bands at 320 k-points) on 16 vCPUs, summing to 82 s.", "r²SCAN+rVV10 single point with band energies (10 atoms, 36 k-points, bands at 1 k-point): 7 s on 4 vCPUs (Intel Xeon).", "BoltzTraP2, band interpolation and Boltzmann transport (10 atoms, 4 bands, 527 irreducible k-points): 29 s on 4 vCPUs (Intel Xeon).", "Together these used 24 vCPU-minutes."]}}